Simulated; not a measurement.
{"material": "Pm-3m Sr₃SnO(110) on P-3m1 HfTe₂(0001)", "family": "joints between two conductors", "design": {"substrate": "HfTe2", "film": "Sr3SnO", "fit": 1}, "method": "One abrupt interface between two stoichiometric slabs in vacuum, at 0 K, with the film strained to the substrate. Indices are on the axes of each space group's standard setting. Each crystal was relaxed beforehand in r²SCAN+rVV10 in VASP. The learned potential PET-MAD ranked its faces and endings, and with D3 chose the arrangement, and but for magnetic metals and some other magnets set the film's thinning and inner displacements and each slab's far face, which DFT holds as they are. r²SCAN+rVV10 in our DFT code (PAW, 480 eV, dipole correction) relaxed up to 6 Å on each side of the interface, and the same atoms of each slab alone, for up to three pairs of endings. The values are those of the pair with the highest work of separation less the cost of its two cuts, which is the potential's less what the bare slabs gain in DFT.", "check_against_measurements": {"summary": "The works were compared with published values for 30 pairs. The 6 pairs of solid elements, whose values rest on estimated surface energies, were 0.27 J/m² off (root mean square), but the 24 of a metal on a carbide, nitride or boride, mostly measured as liquid drops and then raised by 28% (the median by which the solid metals' calculated surface energies exceed their liquids' measured surface tensions), were 1.3 J/m² too high on average, and their differences hardly beat predicting none (1.15 against 1.26 J/m²). The work functions of 41 faces, nearly all of elements, were 0.31 eV off, and 0.11 eV too low on average. Works between other compounds, and the distance, are unchecked. About a fifth of the library was added after this comparison: most of its magnets, ordered alloys and semimetals, every crystal of over 24 atoms, and those with Pr, Nd or a noble gas.", "properties": {"work of separation": {"bar": "missed, with an error in a change of 1.18 J/m², against a bar of 0.45 and 1.44 for predicting no change", "least_change_taken_as_resolved": "1.45 J/m²"}, "contact potential": {"bar": "missed, with an error in a change of 0.41 eV, against a bar of 0.30 and 0.82 for predicting no change", "least_change_taken_as_resolved": "0.45 eV"}}}, "warnings": ["Nothing tests how far the two crystals would react in time, or whether this interface could be grown. Other faces, endings or oxygen contents can give very different values."], "caution": "Some of these results are doubtful; see the notes after them.", "substrate": {"formula": "HfTe2", "space_group": "P-3m1", "lattice_lengths_A": [3.964, 3.964, 6.768], "face": "(0001)", "cells_in_the_ending": 1, "outer_planes_before_relaxing": "Te, Hf at 1.7 Å", "on_the_relaxed_bare_face": "each element's outermost atom lies at a depth of 0.0 Å for Te and 1.8 Å for Hf", "bare_work_function_eV": 4.86}, "film": {"formula": "Sr3SnO", "space_group": "Pm-3m", "lattice_lengths_A": [5.131, 5.131, 5.131], "face": "(110)", "cells_in_the_ending": 1, "outer_planes_before_relaxing": "Sr, SrSnO at 1.8 Å (the cut goes through a plane of Sr₂, and leaves it partly filled, with Sr)", "on_the_relaxed_bare_face": "each element's outermost atom lies at a depth of 0.0 Å for Sr, 1.5 Å for O and 1.5 Å for Sn", "note": "The lattice lengths are the unstrained crystal's, and the bare levels the strained film's.", "bare_work_function_eV": 1.9}, "fit": "4 cells of Sr₃SnO(110) on 11 of HfTe₂(0001), with [001] along [5-4-10], in 149.7 Å² and 146 atoms; the film is strained by +3.5% and −2.9% in the plane and −0.2% along its normal", "values": {"work_of_separation_J_per_m2": 0.86, "shortest_distance_across_A": 3.17, "contact_potential_eV": -2.96}, "standard_errors": {"contact_potential_eV": 0.16}, "definitions": {"work_of_separation_J_per_m2": "The energy to part the interface into two relaxed slabs, with the film still strained.", "shortest_distance_across_A": "The shortest distance between an atom of the substrate and one of the film.", "contact_potential_eV": "The film's work function less the substrate's, on the bare faces that join.", "standard_errors": "Rough allowances for tied endings, a field in a slab, charge in r²SCAN's bands or a semimetal's gap on the k-mesh. They aren't statistical, and leave out the method's own error."}, "search": ["the learned potential PET-MAD, with D3's dispersion, relaxed 32 placings, and has a work of separation of 0.90 J/m² for this one", "HfTe₂ ends, before relaxing and in one cell of its face, in Te, Hf at 1.7 Å", "Sr₃SnO ends, before relaxing and in one cell of its face, in Sr, SrSnO at 1.8 Å (the cut goes through a plane of Sr₂, and leaves it partly filled, with Sr)"], "other_endings": [], "bonding": "shortest distance across 3.17 Å (Sr–Te, the film's atom first); contacts within 1.17 times their covalent radii and 0.7 Å of both atoms' shortest: Sr–Te 10.7 per nm² at 3.17–3.87 Å", "structure": {"cell_A": [[-1.982, 10.299, 0.0], [-13.874, -3.433, 0.0], [0.0, 0.0, 40.32]], "symbols": "Te Hf Te Te Hf Te Te Hf Te Te Hf Te Te Hf Te Te Hf Te Te Hf Te Te Hf Te Te Hf Te Te Hf Te Te Hf Te Te Hf Te Te Hf Te Te Hf Te Te Hf Te Te Hf Te Te Hf Te Te Hf Te Te Hf Te Te Hf Te Te Hf Te Te Hf Te Sr Sr Sn O Sr Sr Sr Sn O Sr Sr Sr Sn O Sr Sr Sr Sn O Sr Sr Sr Sn O Sr Sr Sr Sn O Sr Sr Sr Sn O Sr Sr Sr Sn O Sr Sr Sr Sn O Sr Sr Sr Sn O Sr Sr Sr Sn O Sr Sr Sr Sn O Sr Sr Sr Sn O Sr Sr Sr Sn O Sr Sr Sr Sn O Sr Sr Sr Sn O Sr", "substrate_atoms": 66, "positions_from_the_learned_potential_A": [[-9.91, 1.14, 6.88], [-11.9, -0.01, 8.63], [-11.9, 2.29, 10.38], [-9.92, 1.15, 13.71], [-11.94, 0.03, 15.43], [-11.88, 2.31, 17.24], [-11.9, 4.57, 6.88], [-13.88, 3.42, 8.63], [-13.88, 5.72, 10.38], [-11.9, 4.58, 13.67], [-13.86, 3.39, 15.39], [-13.96, 5.66, 17.11], [-5.95, 1.14, 6.88], [-7.93, -0.01, 8.63], [-7.93, 2.29, 10.38], [-5.96, 1.17, 13.68], [-7.9, -0.03, 15.39], [-7.97, 2.28, 17.21], [-7.93, 4.57, 6.88], [-9.91, 3.42, 8.63], [-9.91, 5.72, 10.38], [-7.94, 4.56, 13.73], [-9.96, 3.44, 15.43], [-9.94, 5.73, 17.25], [-9.91, 8.01, 6.88], [-11.9, 6.86, 8.63], [-9.91, -1.14, 10.38], [-9.93, 7.99, 13.68], [-11.92, 6.84, 15.42], [-9.93, -1.12, 17.18], [-1.99, 1.14, 6.88], [-3.97, -0.01, 8.63], [-3.97, 2.29, 10.38], [-2.02, 1.15, 13.64], [-3.99, -0.06, 15.37], [-3.87, 2.22, 17.16], [-3.97, 4.57, 6.88], [-5.95, 3.42, 8.63], [-5.95, 5.72, 10.38], [-3.96, 4.54, 13.66], [-5.92, 3.45, 15.44], [-5.94, 5.77, 17.19], [-5.95, 8.01, 6.88], [-7.93, 6.86, 8.63], [-5.95, -1.14, 10.38], [-5.98, 7.98, 13.65], [-7.95, 6.87, 15.43], [-5.98, -1.13, 17.2], [-11.9, -2.29, 6.88], [-1.99, 10.29, 8.63], [-13.88, -1.14, 10.38], [-11.86, -2.25, 13.66], [-13.86, -3.39, 15.32], [-13.87, -1.21, 17.21], [-13.88, 1.14, 6.88], [-1.99, 3.42, 8.63], [-1.99, 5.72, 10.38], [-13.87, 1.14, 13.64], [-1.94, 3.43, 15.39], [-2.04, 5.74, 17.19], [-1.99, 8.01, 6.88], [-3.97, 6.86, 8.63], [-3.97, 9.15, 10.38], [-1.97, 7.99, 13.65], [-3.97, 6.85, 15.35], [-3.9, 9.17, 17.1], [-9.07, 7.77, 33.44], [-5.34, 0.57, 32.09], [-8.81, -0.25, 31.94], [-7.15, 8.18, 32.02], [-12.04, 7.02, 30.46], [-8.55, 7.86, 30.03], [-9.0, -0.34, 28.4], [-5.44, 0.52, 28.4], [-10.44, 7.4, 28.41], [-8.72, 7.82, 26.6], [-12.18, 6.96, 26.6], [-5.52, 0.51, 24.8], [-8.94, -0.34, 24.85], [-6.96, 8.29, 24.88], [-12.09, 6.86, 23.05], [-8.85, 7.93, 22.52], [-8.93, 0.47, 20.16], [-5.47, 0.63, 21.3], [-10.6, 6.96, 21.17], [-12.39, 6.97, 19.63], [-2.13, 9.49, 33.44], [-12.28, -1.15, 32.09], [-1.87, 1.47, 31.94], [-14.08, 6.46, 32.02], [-5.11, 8.74, 30.46], [-15.49, 6.15, 30.03], [-2.06, 1.38, 28.4], [-12.38, -1.2, 28.4], [-3.51, 9.12, 28.41], [-15.65, 6.1, 26.6], [-5.25, 8.68, 26.6], [-12.4, -1.22, 24.81], [-1.99, 1.39, 24.83], [-13.92, 6.52, 24.85], [-5.2, 8.72, 23.08], [-15.69, 6.18, 22.68], [-2.02, 1.48, 20.66], [-12.27, -1.16, 21.37], [-3.79, 9.0, 21.14], [-5.79, 8.53, 19.66], [-8.07, 2.62, 33.44], [-6.33, 5.71, 32.09], [-9.8, 4.9, 31.94], [-6.16, 3.03, 32.02], [-11.05, 1.87, 30.46], [-7.56, 2.71, 30.03], [-9.99, 4.81, 28.4], [-6.43, 5.67, 28.4], [-9.45, 2.25, 28.41], [-7.73, 2.67, 26.6], [-11.19, 1.81, 26.6], [-6.53, 5.72, 24.81], [-9.95, 4.78, 24.87], [-5.95, 3.11, 24.84], [-11.13, 1.81, 22.86], [-7.68, 2.73, 22.95], [-9.8, 4.69, 20.68], [-6.4, 5.77, 21.46], [-9.38, 2.4, 21.31], [-13.99, 1.11, 19.6], [-1.14, 4.34, 33.44], [-13.27, 4.0, 32.09], [-2.86, 6.62, 31.94], [-13.09, 1.31, 32.02], [-4.12, 3.59, 30.46], [-14.5, 1.0, 30.03], [-3.05, 6.53, 28.4], [-13.37, 3.95, 28.4], [-2.52, 3.97, 28.41], [-14.66, 0.95, 26.6], [-4.26, 3.53, 26.6], [-13.46, 3.96, 24.8], [-3.0, 6.52, 24.82], [-12.92, 1.37, 24.86], [-4.12, 3.53, 22.92], [-14.63, 0.92, 23.02], [-2.96, 6.56, 20.88], [-13.4, 3.98, 21.36], [-2.2, 3.99, 21.08], [-5.8, 3.34, 19.44]], "relaxed_positions_A": [[-9.91, 1.14, 6.88], [-11.9, -0.01, 8.63], [-11.9, 2.29, 10.38], [-9.93, 1.15, 13.7], [-11.94, 0.03, 15.42], [-11.9, 2.31, 17.21], [-11.9, 4.57, 6.88], [-13.88, 3.42, 8.63], [-13.88, 5.72, 10.38], [-11.9, 4.58, 13.67], [-13.89, 3.41, 15.38], [-13.96, 5.66, 17.12], [-5.95, 1.14, 6.88], [-7.93, -0.01, 8.63], [-7.93, 2.29, 10.38], [-5.97, 1.16, 13.69], [-7.94, -0.02, 15.38], [-7.97, 2.28, 17.21], [-7.93, 4.57, 6.88], [-9.91, 3.42, 8.63], [-9.91, 5.72, 10.38], [-7.94, 4.56, 13.71], [-9.96, 3.44, 15.42], [-9.94, 5.72, 17.25], [-9.91, 8.01, 6.88], [-11.9, 6.86, 8.63], [-9.91, -1.14, 10.38], [-9.94, 7.99, 13.69], [-11.93, 6.84, 15.42], [-9.94, -1.12, 17.18], [-1.99, 1.14, 6.88], [-3.97, -0.01, 8.63], [-3.97, 2.29, 10.38], [-2.01, 1.14, 13.63], [-3.98, -0.05, 15.35], [-3.87, 2.22, 17.14], [-3.97, 4.57, 6.88], [-5.95, 3.42, 8.63], [-5.95, 5.72, 10.38], [-3.98, 4.55, 13.66], [-5.93, 3.45, 15.42], [-5.95, 5.77, 17.19], [-5.95, 8.01, 6.88], [-7.93, 6.86, 8.63], [-5.95, -1.14, 10.38], [-5.99, 7.98, 13.64], [-7.96, 6.86, 15.42], [-5.99, -1.13, 17.17], [-11.9, -2.29, 6.88], [-1.99, 10.29, 8.63], [-13.88, -1.14, 10.38], [-11.87, -2.26, 13.66], [-13.87, -3.43, 15.3], [-13.88, -1.22, 17.17], [-13.88, 1.14, 6.88], [-1.99, 3.42, 8.63], [-1.99, 5.72, 10.38], [-13.88, 1.15, 13.64], [-1.95, 3.43, 15.38], [-2.05, 5.74, 17.18], [-1.99, 8.01, 6.88], [-3.97, 6.86, 8.63], [-3.97, 9.15, 10.38], [-1.99, 7.98, 13.63], [-3.99, 6.86, 15.35], [-3.91, 9.17, 17.11], [-9.05, 7.77, 33.42], [-5.33, 0.57, 32.06], [-8.8, -0.25, 31.91], [-7.13, 8.18, 31.99], [-12.03, 7.02, 30.43], [-8.54, 7.86, 30.0], [-8.99, -0.33, 28.37], [-5.43, 0.52, 28.38], [-10.43, 7.4, 28.38], [-8.7, 7.82, 26.58], [-12.17, 6.96, 26.58], [-5.5, 0.51, 24.78], [-8.95, -0.34, 24.85], [-6.96, 8.28, 24.87], [-12.09, 6.85, 23.04], [-8.85, 7.92, 22.52], [-8.89, 0.48, 20.13], [-5.46, 0.62, 21.34], [-10.59, 6.94, 21.18], [-12.39, 6.97, 19.63], [-2.12, 9.49, 33.42], [-12.27, -1.15, 32.06], [-1.86, 1.47, 31.91], [-14.07, 6.46, 31.99], [-5.09, 8.74, 30.43], [-15.48, 6.15, 30.0], [-2.05, 1.38, 28.37], [-12.36, -1.2, 28.38], [-3.49, 9.12, 28.38], [-15.64, 6.1, 26.58], [-5.24, 8.68, 26.58], [-12.4, -1.22, 24.8], [-1.99, 1.39, 24.81], [-13.91, 6.52, 24.83], [-5.2, 8.71, 23.05], [-15.68, 6.16, 22.68], [-2.0, 1.43, 20.68], [-12.27, -1.16, 21.39], [-3.77, 9.02, 21.15], [-5.84, 8.52, 19.62], [-8.06, 2.62, 33.42], [-6.32, 5.72, 32.06], [-9.79, 4.9, 31.91], [-6.14, 3.03, 31.99], [-11.04, 1.87, 30.43], [-7.55, 2.71, 30.0], [-9.98, 4.82, 28.37], [-6.42, 5.67, 28.38], [-9.44, 2.25, 28.38], [-7.71, 2.67, 26.58], [-11.18, 1.81, 26.58], [-6.51, 5.72, 24.79], [-9.94, 4.79, 24.88], [-5.95, 3.11, 24.83], [-11.11, 1.79, 22.84], [-7.68, 2.74, 22.95], [-9.8, 4.68, 20.68], [-6.39, 5.76, 21.46], [-9.37, 2.38, 21.32], [-13.97, 1.09, 19.55], [-1.13, 4.34, 33.42], [-13.26, 4.0, 32.06], [-2.85, 6.62, 31.91], [-13.08, 1.31, 31.99], [-4.1, 3.59, 30.43], [-14.49, 1.0, 30.0], [-3.04, 6.53, 28.37], [-13.35, 3.95, 28.38], [-2.5, 3.97, 28.38], [-14.65, 0.95, 26.58], [-4.24, 3.53, 26.58], [-13.43, 3.95, 24.79], [-2.99, 6.53, 24.81], [-12.92, 1.37, 24.85], [-4.11, 3.53, 22.89], [-14.62, 0.93, 22.99], [-2.95, 6.57, 20.85], [-13.41, 3.95, 21.36], [-2.21, 3.97, 21.1], [-5.78, 3.31, 19.43]], "largest_force_eV_per_A": 0.037}, "notes_on_the_results": {"warnings": ["HfTe₂ has few states at its Fermi level, which its faces, strain or doping can therefore move, and it's calculated without spin–orbit coupling.", "Sr₃SnO has few states at its Fermi level, which its faces, strain or doping can therefore move, and it's calculated without spin–orbit coupling. On this k-mesh its slab shows a gap of 0.32 eV, within which that level is unsure, and the standard errors allow half of it.", "The joined cell has rearranged, moving an atom of Sr in Sr₃SnO by 2.9 Å, and another search could end elsewhere.", "The crystals have begun to react or mix, and the values include that. These atoms have lost at least half of their shortest bonds to their own crystal, and are bonded to the other: 2 Sr of Sr₃SnO (from O to Te)."]}, "run_times": ["structure search with the learned potential PET-MAD and D3 (146 atoms): 155 s on 16 vCPUs (Intel Xeon).", "r²SCAN+rVV10 relaxation of a slab in our DFT code, 2 runs (66 to 146 atoms): 58 to 377 s each on 16 vCPUs (AMD EPYC).", "r²SCAN+rVV10 single point of a slab in our DFT code (146 atoms): 572 s on 60 vCPUs (Intel Xeon).", "r²SCAN+rVV10 single point of a slab in our DFT code (66 atoms): 173 s on 16 vCPUs (AMD EPYC).", "r²SCAN+rVV10 relaxation of a slab in our DFT code (80 atoms): 191 s on 16 vCPUs (AMD EPYC).", "r²SCAN+rVV10 single point of a slab in our DFT code (80 atoms): 553 s on 16 vCPUs (AMD EPYC)."]}